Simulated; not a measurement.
{"formula": "BaAl4S7", "space_group": "Pmn2_1", "property": "surface energy and band edges", "of": {"face": "(0 1 0)", "termination": "BaS3, with 2 Al at 0.16 Å beneath it as cut"}, "method": {"name": "r²SCAN on a slab, with HSE06 for the band edges that are marked so", "program": "dft", "known_error": "In our tests on ten faces, ionisation energies were on average 0.4 eV off in HSE06 and 0.8 in r²SCAN, and up to 1.1 and 1.7 too low (MgO), and seven faces' affinities 0.3 and 0.4 eV off on average, and up to 0.9 and 1.2; the surface energy is untested."}, "notes": ["The band edges are the crystal's own, and leave out the face's states in the gap.", "The cut breaks 9.1 Ba–S (3.40 to 3.58 Å) and 4.5 Al–S (2.30 Å) bonds per nm², for the two new faces together.", "The slab is bare and stoichiometric. A learned potential (PET-OMat) chose its cut and starting positions, from which r²SCAN relaxed it, with its middle held. A reconstruction may have been missed.", "The remaining notes are on the crystal's structure and ground state.", "The gap in r²SCAN is typically 20 to 30% too narrow, by our tests."], "values": {"surface_energy_J_per_m2": 0.61, "ionisation_energy_eV": 6.42, "electron_affinity_eV": 2.83, "ionisation_energy_hse06_eV": 6.83, "electron_affinity_hse06_eV": 2.68, "gap_at_face_eV": 2.53, "filled_surface_states_above_valence_top_eV": 1.06, "tensile_surface_stress_averaged_over_directions_N_per_m": 0.0, "outer_atoms_move_out_from_slab_middle_A": {"S": 0.09, "Ba": -0.88}}, "structure": {"cell": {"a": 14.908, "b": 6.253, "c": 5.924}, "sites": [["Ba", "2a", 0, 0.1566, 0], ["Al", "4b", 0.1194, 0.6711, 0.4009], ["Al", "4b", 0.2479, 0.1848, 0.4179], ["S", "2a", 0, 0.856, 0.5152], ["S", "4b", 0.1168, 0.3283, 0.5058], ["S", "4b", 0.1193, 0.6939, 0.0232], ["S", "4b", 0.2511, 0.1672, 0.0286]], "relaxed_in": "r²SCAN", "starting_structure": "a measured one from the Crystallography Open Database", "slab": {"atoms": 72, "thickness_A": 18.8, "surface_cell": {"a": 5.92, "b": 14.91, "gamma": 90.0}}}, "ground_state": {"method": "r²SCAN", "program": "dft", "energy_above_hull_meV_per_atom": 0, "magnetic_order": "none"}, "notes_on_the_results": {"notes": ["Another cut of this face gives 0.72 J/m²."]}, "run_times": {"this_property": ["The learned potential PET-OMat, first guess at the structure, which DFT may not use (24 atoms): 8 s on 4 vCPUs (AMD EPYC).", "The learned potential PET-OMat, screening and relaxations of candidate slabs, 5 runs: from 58 s (at most 128 atoms, 1 face) to 5.2 min (at most 128 atoms, 14 faces) on 16 vCPUs, summing to 15 min.", "r²SCAN single point, 16 runs: from 20 s (48 atoms, 16 k-points) to 2.4 min (72 atoms, 36 k-points, cell with vacuum) on 16 vCPUs (AMD EPYC), summing to 13 min.", "r²SCAN single point, 11 runs: from 16 s (24 atoms, 6 k-points, cell with vacuum) to 45 s (48 atoms, 3 k-points, cell with vacuum) on 4 vCPUs, summing to 6.3 min.", "r²SCAN relaxation in a fixed cell, 12 runs (cell with vacuum): from 20 s (24 atoms, 9 k-points, 5 steps) to 75 s (96 atoms, 6 k-points, 6 steps) on 16 vCPUs, summing to 8.4 min.", "r²SCAN single point with band energies, 6 runs (cell with vacuum): from 81 s (48 atoms, 16 k-points, bands at 29 k-points) to 2.6 min (96 atoms, 8 k-points, bands at 22 k-points) on 16 vCPUs (AMD EPYC), summing to 12 min.", "r²SCAN single point with band energies, 2 runs (24 atoms, bands at 1 k-point): 13 s (12 k-points) and 17 s (18 k-points) on 4 vCPUs (AMD EPYC).", "HSE06 single point with band energies (24 atoms, 12 k-points, bands at 3 k-points): 32 s on 16 vCPUs (AMD EPYC).", "HSE06 single point, 6 runs (cell with vacuum): from 94 s (24 atoms, 6 k-points) to 18 min (48 atoms, 3 k-points) on 16 vCPUs (AMD EPYC), summing to 45 min.", "Together these used 25 vCPU-hours.", "These runs were for 7 cuts of its faces together."]}}